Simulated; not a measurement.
{"formula": "Mg3Nb6O11", "space_group": "P-3m1", "property": "electric field gradients and quadrupole couplings", "method": {"name": "r²SCAN", "program": "dft", "known_error": "In our tests on 74 crystals, 83 quadrupole couplings of various elements lay typically 10% from the measured ones, and within 25% four times in five, though small ones can be far off."}, "notes": ["The gradients are for atoms at rest. Vzz is the tensor's principal value of largest size. A coupling is the size of eQVzz/h, for the isotope's tabulated quadrupole moment Q (Stone, IAEA, INDC(NDS)-0833, 2021). A site's number counts its element's sites in the structure's order."], "values": {"sites": {"Mg1": {"Vzz_1e21_V_per_m2": -0.113, "asymmetry": 0.0, "isotope": "25Mg", "quadrupole_coupling_size_MHz": 0.545, "highest_NQR_line_MHz": 0.164}, "Mg2": {"Vzz_1e21_V_per_m2": -0.67, "asymmetry": 0.0, "isotope": "25Mg", "quadrupole_coupling_size_MHz": 3.2, "highest_NQR_line_MHz": 0.96}, "Nb": {"Vzz_1e21_V_per_m2": -13.1, "asymmetry": 0.18, "Vzz_axis": "towards a neighbouring O", "isotope": "93Nb", "quadrupole_coupling_size_MHz": 101, "highest_NQR_line_MHz": 16.9}, "O1": {"Vzz_1e21_V_per_m2": 0.34, "asymmetry": 0.0, "isotope": "17O", "quadrupole_coupling_size_MHz": 0.208, "highest_NQR_line_MHz": 0.062}, "O2": {"Vzz_1e21_V_per_m2": -1.64, "asymmetry": 0.67, "isotope": "17O", "quadrupole_coupling_size_MHz": 1.02, "highest_NQR_line_MHz": 0.284}, "O3": {"Vzz_1e21_V_per_m2": 0.9, "asymmetry": 0.38, "isotope": "17O", "quadrupole_coupling_size_MHz": 0.556, "highest_NQR_line_MHz": 0.162}}}, "structure": {"cell": {"a": 6.049, "c": 7.467}, "sites": [["Mg", "1a", 0, 0, 0], ["Mg", "2d", "1/3", "2/3", 0.0764], ["Nb", "6i", 0.1544, 0.8456, 0.653], ["O", "2d", "1/3", "2/3", 0.8124], ["O", "3f", 0.5, 0, 0.5], ["O", "6i", 0.1559, 0.8441, 0.1733]], "relaxed_in": "r²SCAN", "starting_structure": "a measured one from the Crystallography Open Database"}, "ground_state": {"method": "r²SCAN", "program": "dft", "energy_above_hull_meV_per_atom": 0, "magnetic_order": "none"}, "notes_on_the_results": {"notes": ["By Löwdin's projections, Nb's d orbitals hold 3.67 electrons, and dxy + dx²−y² − (dxz + dyz)/2 − dz² is −0.68, with z along the axis of Vzz. These counts move charge from anions to cations, so they compare only between sites with like neighbours, and to about 0.03 electron. A positive imbalance makes Vzz more positive, but uneven p orbitals, which aren't counted, often outweigh it.", "The remaining notes are on the crystal's structure and ground state.", "At its size, the gap in r²SCAN is typically 20 to 40% too narrow, by our tests, and can be under half the real one."]}, "run_times": {"this_property": ["r²SCAN single point with electric field gradients (20 atoms, 144 k-points): 11 s on 4 vCPUs (AMD EPYC).", "r²SCAN single point (20 atoms, 144 k-points): 11 s on 4 vCPUs (AMD EPYC).", "Together these used 88 vCPU-seconds."]}}